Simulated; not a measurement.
{"material": "amorphous SiO₂/largely crystalline HfO₂ with an oxide layer of Mg, at 3.6×10¹⁴ cations/cm²", "family": "thinner and thicker dipole layers between amorphous silica and largely crystalline hafnia", "design": {"dopant": "Mg", "codopant": null, "share": 50, "cations": 4}, "added_cations_1e14_per_cm2": {"Mg": 3.63}, "method": "Learned potentials made this structure. NEP89 quenched the two films, and PET-MAD relaxed them, and then, with every mass set to 25 u, melted the middle of the stack at 5000 K, held it at 3200 K for 4.5 ps, cooled it to 1400 K in 9 ps and then to 100 K, and relaxed it. r²SCAN at 500 eV (PAW, Γ point, dipole correction) then relaxed it for up to 12 steps, towards 0.12 eV/Å. Atoms tagged 0 stayed where the potentials put them, and those tagged 2 moved as one body. The undoped stacks' and crystalline oxides' values were calculated beforehand in the DFT code, with the same PAW files. A threshold shift is the vacuum step of a blank, which is the same stack with a layer of HfO₂, less this stack's. The blank's layer has as many cations as this one. What HSE06 adds to the blank is taken from a blank with eight. No cell was tested for whether bonds still join the silica to the hafnia.", "check_against_measurements": "At this dose the method failed its check. With La, Al and Y, mean shifts from the blank were 0.165 V off, where predicting no shift gives 0.166, though the three came out in the measured order. From the stack with no layer, which wasn't the check's zero, they were 0.05 V off. The measured values were interpolated or scaled from other doses, and the other elements and quantities are unchecked at this one. Measured with Mg alone, in other stacks: −0.2 V (Ritzenthaler et al., ICICDT 2015) and −0.5 V (Sato et al., VLSI Symposium 2008), both at unknown doses.", "limits": "There is no silicon channel, gate metal or fixed charge, and the layer was put at the interface by hand. The potentials have no explicit long-range electrostatics. PET-MAD's energies favour large dipoles more than r²SCAN's do, so it probably exaggerates differences between layers. The slab's free faces can set its gap. The melt's height is fixed by an assumed volume for each oxide, which the added thickness mostly repeats.", "note": "This is one small glass. Its step scatters from glass to glass by 0.6 to 1.2 V, depending on the layer, so only the mean of many is a prediction. A state's shares are as the DFT code divides it among the atoms, and another division would give other shares.", "zero_of_the_shifts": "The blank only adds HfO₂ to HfO₂, which should shift nothing, yet its vacuum step lies 0.21 ± 0.05 V from that of the stack with no layer, for an unknown cause. So the zero of these shifts is unsure by about that much, and those from the blank were mostly more negative than the measured ones.", "threshold_shift_of_all_cells_V": {"mean": -0.235, "standard_error": 0.078, "cells": 127, "mean_from_the_stack_with_no_layer": -0.021}, "r2SCAN": {"vacuum_step_hafnia_less_silica_eV": -1.348, "slab_gap_eV": 3.972, "highest_filled_state_shares": {"O": 0.92, "Si": 0.01, "Hf": 0.06, "Mg": 0.02}, "lowest_empty_state_shares": {"O": 0.41, "Si": 0.0, "Hf": 0.59, "Mg": 0.01}, "threshold_shift_V": 0.684, "largest_force_left_eV_per_angstrom": 0.067, "dopants": {"Mg": {"effective_coordination_number": 4.13, "oxygen_bond_angstrom": 1.996, "share_of_its_oxygens_on_Si": 0.25, "share_of_its_oxygens_on_Hf": 0.88}}, "Si_O_Si_bridges": 45, "oxygens_on_one_Si": 6, "O_O_bonds": 0}, "structure_from_the_learned_potentials": {"cell_angstrom": [10.5, 10.5, 27.0], "elements": "O O O O O O O O O Si O O Si Si O Si Si Si O O O O O O O Si O O O O O Si O O O O O O O O O O Si Si Si O Si O O O Si O O O Si Si O O Si Si Si O Si O Si Si O O Si O Si Si O Hf O O Hf Hf Hf O O Hf Hf O O O O Hf O O O O Hf Hf Hf Hf Hf O O O O Hf Hf O O O Hf O Hf O O O Hf Hf O O Hf O O Hf O Hf O O O Hf Hf O O O O O O Hf O O O O O O O O O O O O Mg O O Mg Mg Mg", "tags": "01101110110101000101001000100111001000011100110111111101000100000100111121112212122111121122111111222112222212221121222222121221111122122212111111111111", "positions_angstrom": [[2.528, 2.356, 7.637], [2.918, 8.17, 10.928], [9.58, 0.671, 10.343], [9.384, 2.866, 5.364], [3.033, 2.819, 11.906], [0.83, 4.425, 11.442], [6.352, 3.813, 11.805], [5.701, 1.542, 8.022], [4.908, 1.856, 10.349], [1.762, 7.964, 9.812], [9.777, 0.232, 5.634], [0.837, 6.821, 10.449], [1.121, 2.605, 8.411], [6.726, 2.704, 12.85], [4.651, 5.591, 5.094], [5.046, 5.304, 8.248], [5.757, 1.38, 6.409], [9.997, 9.782, 9.593], [10.267, 6.33, 7.45], [7.952, 1.741, 12.307], [6.161, 8.542, 7.752], [0.676, 4.146, 8.254], [5.2, 8.841, 12.413], [8.3, 8.687, 6.082], [2.06, 7.514, 8.235], [2.782, 2.344, 6.018], [3.537, 0.183, 11.769], [6.246, 7.569, 5.309], [6.214, 5.723, 7.217], [9.208, 8.557, 10.277], [1.062, 9.44, 9.698], [10.374, 5.672, 11.022], [2.756, 3.814, 5.33], [6.211, 10.37, 5.935], [7.482, 2.182, 9.752], [10.495, 1.789, 7.569], [9.468, 9.701, 8.088], [2.093, 6.323, 5.925], [4.251, 1.66, 5.796], [4.817, 9.268, 9.799], [1.3, 2.279, 9.985], [6.8, 7.639, 10.342], [6.706, 8.83, 6.255], [8.045, 3.649, 5.95], [4.115, 9.211, 11.282], [5.336, 1.65, 12.95], [3.29, 5.213, 5.913], [10.19, 7.737, 17.482], [0.712, 2.133, 12.686], [4.836, 6.62, 9.175], [4.168, 1.684, 11.734], [5.609, 4.042, 9.077], [7.232, 10.228, 10.815], [8.204, 8.496, 12.571], [1.117, 7.121, 6.964], [8.088, 1.122, 10.812], [1.428, 1.684, 5.369], [7.371, 4.934, 5.122], [9.78, 4.975, 8.216], [1.437, 2.922, 11.488], [6.162, 5.963, 5.611], [6.855, 2.518, 5.974], [9.676, 9.382, 6.517], [8.59, 4.231, 7.39], [10.389, 1.69, 5.938], [5.661, 8.04, 9.198], [3.717, 4.89, 7.443], [0.492, 8.458, 6.272], [7.808, 8.731, 11.046], [9.375, 5.244, 9.776], [5.946, 2.472, 9.308], [8.602, 7.106, 13.322], [3.525, 9.1, 21.906], [1.55, 6.657, 17.666], [3.337, 2.824, 17.981], [4.857, 8.607, 17.201], [1.776, 2.699, 21.476], [1.776, 7.948, 21.473], [6.892, 4.223, 15.984], [7.027, 6.659, 21.842], [3.551, 5.927, 18.095], [3.525, 5.284, 20.375], [5.276, 7.947, 21.474], [0.373, 10.006, 14.352], [0.068, 2.762, 18.016], [5.581, 6.085, 15.86], [6.587, 9.062, 14.766], [0.029, 0.034, 20.375], [8.732, 10.207, 16.374], [1.652, 5.149, 16.368], [0.023, 3.85, 21.899], [5.274, 9.414, 20.086], [1.736, 1.632, 17.886], [5.255, 1.883, 17.671], [5.425, 6.79, 17.755], [0.687, 1.368, 14.499], [5.284, 7.414, 14.158], [5.204, 0.549, 16.14], [0.026, 6.66, 21.842], [3.527, 1.41, 21.848], [1.776, 4.163, 20.084], [6.742, 9.586, 16.643], [3.347, 9.734, 16.348], [8.778, 9.418, 20.082], [1.778, 1.437, 19.894], [8.779, 6.689, 19.888], [8.776, 2.697, 21.468], [0.027, 9.101, 21.9], [9.0, 1.429, 17.634], [7.023, 3.848, 21.895], [5.272, 1.435, 19.888], [7.027, 1.408, 21.839], [8.716, 6.414, 17.796], [10.189, 8.898, 15.827], [5.276, 6.686, 19.89], [7.079, 3.216, 14.322], [5.274, 2.698, 21.469], [8.775, 4.166, 20.081], [8.781, 1.438, 19.886], [0.025, 5.283, 20.374], [1.778, 6.685, 19.89], [7.026, 0.032, 20.373], [9.924, 2.22, 15.699], [3.526, 3.851, 21.901], [1.832, 8.399, 16.525], [7.025, 5.283, 20.373], [3.526, 0.033, 20.379], [6.906, 5.396, 18.236], [3.933, 8.994, 14.633], [7.296, 7.859, 17.522], [3.422, 0.24, 18.216], [5.084, 3.49, 16.422], [1.779, 9.412, 20.082], [8.777, 7.95, 21.47], [6.976, 0.391, 18.246], [3.526, 6.658, 21.845], [0.026, 1.409, 21.845], [5.273, 4.165, 20.079], [0.0, 5.437, 18.316], [7.026, 9.099, 21.899], [7.321, 2.68, 17.263], [9.392, 7.508, 14.682], [7.15, 6.399, 13.507], [0.128, 0.216, 18.209], [2.157, 1.012, 15.897], [9.503, 6.178, 12.298], [6.048, 5.641, 11.947], [4.536, 6.213, 12.938], [8.736, 5.097, 16.284], [3.421, 4.388, 16.792], [10.426, 4.126, 16.622], [5.319, 10.294, 13.876]]}, "structure_after_r2SCAN": {"cell_angstrom": [10.5, 10.5, 27.0], "elements": "O O O O O O O O O Si O O Si Si O Si Si Si O O O O O O O Si O O O O O Si O O O O O O O O O O Si Si Si O Si O O O Si O O O Si Si O O Si Si Si O Si O Si Si O O Si O Si Si O Hf O O Hf Hf Hf O O Hf Hf O O O O Hf O O O O Hf Hf Hf Hf Hf O O O O Hf Hf O O O Hf O Hf O O O Hf Hf O O Hf O O Hf O Hf O O O Hf Hf O O O O O O Hf O O O O O O O O O O O O Mg O O Mg Mg Mg", "tags": "01101110110101000101001000100111001000011100110111111101000100000100111121112212122111121122111111222112222212221121222222121221111122122212111111111111", "positions_angstrom": [[2.528, 2.356, 7.637], [2.812, 8.047, 10.896], [9.484, 0.62, 10.366], [9.384, 2.866, 5.364], [2.872, 2.716, 11.951], [0.683, 4.347, 11.487], [6.173, 3.598, 11.768], [5.701, 1.542, 8.022], [4.69, 1.84, 10.26], [1.653, 7.88, 9.804], [9.777, 0.232, 5.634], [0.72, 6.735, 10.429], [1.121, 2.605, 8.411], [6.518, 2.493, 12.824], [4.651, 5.591, 5.094], [5.046, 5.304, 8.248], [5.757, 1.38, 6.409], [9.919, 9.735, 9.618], [10.267, 6.33, 7.45], [7.829, 1.6, 12.346], [6.161, 8.542, 7.752], [0.676, 4.146, 8.254], [5.0, 8.724, 12.324], [8.3, 8.687, 6.082], [2.06, 7.514, 8.235], [2.782, 2.344, 6.018], [3.334, 0.09, 11.648], [6.246, 7.569, 5.309], [6.214, 5.723, 7.217], [9.108, 8.516, 10.28], [0.972, 9.366, 9.742], [10.248, 5.606, 11.04], [2.756, 3.814, 5.33], [6.211, 10.37, 5.935], [7.37, 2.134, 9.811], [10.495, 1.789, 7.569], [9.468, 9.701, 8.088], [2.093, 6.323, 5.925], [4.251, 1.66, 5.796], [4.687, 9.236, 9.724], [1.236, 2.241, 9.974], [6.711, 7.603, 10.294], [6.706, 8.83, 6.255], [8.045, 3.649, 5.95], [3.958, 9.134, 11.185], [5.156, 1.434, 12.847], [3.29, 5.213, 5.913], [9.643, 7.416, 17.408], [0.507, 1.978, 12.597], [4.772, 6.615, 9.143], [3.985, 1.585, 11.658], [5.579, 4.052, 9.119], [7.122, 10.159, 10.782], [8.026, 8.389, 12.566], [1.117, 7.121, 6.964], [7.982, 1.042, 10.823], [1.428, 1.684, 5.369], [7.371, 4.934, 5.122], [9.78, 4.975, 8.216], [1.292, 2.843, 11.496], [6.162, 5.963, 5.611], [6.855, 2.518, 5.974], [9.676, 9.382, 6.517], [8.59, 4.231, 7.39], [10.389, 1.69, 5.938], [5.592, 8.033, 9.165], [3.717, 4.89, 7.443], [0.492, 8.458, 6.272], [7.7, 8.667, 11.038], [9.296, 5.187, 9.758], [5.848, 2.454, 9.34], [8.308, 6.953, 13.283], [2.912, 8.706, 21.687], [0.962, 6.28, 17.459], [2.718, 2.47, 17.797], [4.253, 8.249, 17.012], [1.163, 2.305, 21.257], [1.163, 7.554, 21.254], [6.3, 3.926, 15.948], [6.414, 6.265, 21.623], [2.957, 5.537, 17.879], [2.912, 4.89, 20.156], [4.663, 7.553, 21.255], [-0.257, 9.71, 14.211], [-0.532, 2.396, 17.87], [5.054, 5.763, 15.645], [6.144, 8.732, 14.658], [-0.584, -0.36, 20.156], [8.113, 9.921, 16.253], [1.064, 4.794, 16.147], [-0.59, 3.456, 21.68], [4.662, 9.02, 19.867], [1.136, 1.27, 17.67], [4.63, 1.502, 17.484], [4.812, 6.437, 17.546], [0.126, 1.057, 14.298], [4.9, 7.146, 13.916], [4.641, 0.195, 15.912], [-0.586, 6.266, 21.623], [2.914, 1.016, 21.629], [1.163, 3.769, 19.865], [6.171, 9.216, 16.527], [2.806, 9.379, 16.096], [8.165, 9.024, 19.863], [1.165, 1.043, 19.675], [8.166, 6.295, 19.669], [8.163, 2.303, 21.25], [-0.586, 8.707, 21.681], [8.388, 1.121, 17.452], [6.41, 3.454, 21.676], [4.66, 1.041, 19.669], [6.414, 1.014, 21.62], [8.153, 6.103, 17.581], [9.711, 8.723, 15.854], [4.663, 6.292, 19.672], [6.739, 2.966, 14.317], [4.661, 2.304, 21.25], [8.162, 3.772, 19.862], [8.168, 1.044, 19.667], [-0.588, 4.889, 20.155], [1.165, 6.291, 19.672], [6.413, -0.362, 20.154], [9.395, 1.886, 15.539], [2.913, 3.457, 21.683], [1.287, 8.067, 16.367], [6.412, 4.889, 20.155], [2.913, -0.361, 20.16], [6.307, 5.024, 18.0], [3.465, 8.654, 14.411], [6.682, 7.51, 17.432], [2.854, -0.105, 17.981], [4.484, 3.1, 16.216], [1.166, 9.018, 19.863], [8.164, 7.556, 21.251], [6.325, 0.044, 18.071], [2.913, 6.264, 21.627], [-0.587, 1.015, 21.627], [4.66, 3.77, 19.86], [-0.592, 5.065, 18.098], [6.413, 8.705, 21.68], [6.715, 2.336, 17.175], [8.936, 7.261, 14.749], [6.845, 6.248, 13.292], [-0.438, -0.198, 17.915], [1.582, 0.668, 15.678], [9.332, 6.095, 12.293], [5.846, 5.428, 11.735], [4.264, 6.007, 12.586], [8.169, 4.772, 16.106], [2.814, 3.999, 16.574], [9.843, 3.773, 16.431], [4.935, 10.076, 13.831]]}, "run_times": ["melt and quench of 2 cells with the learned potential PET-MAD, 64 runs (152 atoms): 2,771 to 5,399 s each on 4 vCPUs (AMD EPYC, Intel Xeon).", "r²SCAN relaxation, 128 runs (152 atoms): 72 to 537 s each on 16 vCPUs (AMD EPYC, Intel Xeon).", "HSE06 single point, 4 runs (152 atoms): 340 to 747 s each on 16 vCPUs (AMD EPYC, Intel Xeon)."]}